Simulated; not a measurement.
{"formula": "P4S3", "space_group": "Pnma", "property": "a calculation that gave no result", "of": "the cohesive energy", "method": {"name": "diffusion Monte Carlo on cohesion, starting from the crystal as relaxed in r²SCAN+rVV10", "program": "Quantum ESPRESSO 7.5; QMCPACK 4.4.0", "in_general": "Fixed-node diffusion Monte Carlo on LDA's orbitals with ccECP pseudopotentials, extrapolated from two supercells and two time steps, without vibrations or spin–orbit coupling. In our tests this set-up missed twelve simple crystals' measurements without zero-point energy (Goldzak et al., 2022) by 0.05 eV per atom on average and 0.12 at most. r²SCAN's average was 0.06. This set-up missed some compounds of Ti or later groups' metals by up to 0.8. Quantum ESPRESSO gives the crystal's orbitals and size corrections, and QMCPACK its energy. The free atoms are QMCPACK's on PySCF's orbitals, or PySCF's alone for H, Li, Be, Na and Mg. Our own scripts extrapolate the energies."}, "notes": ["Its times may leave out other runs that it had begun."], "structure": {"cell": {"a": 10.435, "b": 9.567, "c": 13.736}, "sites": [["P", "4c", 0.0192, 0.25, 0.0055], ["P", "4c", 0.078, 0.25, 0.2414], ["P", "4c", 0.2124, 0.25, 0.6807], ["P", "4c", 0.4655, 0.25, 0.9695], ["P", "8d", 0.0477, 0.1331, 0.7471], ["P", "8d", 0.2327, 0.1326, 0.1623], ["S", "4c", 0.1677, 0.25, 0.5314], ["S", "4c", 0.4257, 0.25, 0.358], ["S", "8d", 0.067, 0.5813, 0.3728], ["S", "8d", 0.1479, 0.0823, 0.0287]], "relaxed_in": "r²SCAN+rVV10", "starting_structure": "a calculated one from the Materials Project"}, "notes_on_the_results": {"notes": ["It was stopped before it finished."]}, "run_times": {"this_calculation": ["Quantum ESPRESSO, LDA ground states without and with the KZK finite-size correction (56 atoms, 2×2×2 k-mesh, 110 Ry cutoff): 7.8 min on 32 vCPUs (Intel Xeon)."]}}